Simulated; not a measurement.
{"formula": "YAlGeO5", "space_group": "Pbam", "property": "lattice thermal conductivity", "of": {"temperature_K": 300}, "method": {"name": "the phonons' Boltzmann equation with three-phonon, four-phonon and isotope scattering, and wave-like tunnelling between branches, on forces from r²SCAN", "program": "The DFT code, phono3py 4.13 and FourPhonon 1.3, with our own scripts for the force constants", "known_error": "In our test of r²SCAN near 300 K on 44 crystals that are bonded in three dimensions, it lay typically 13% above single crystals' measured values and 50% above polycrystals', and one in ten was off by a factor of 2."}, "notes": ["The crystal is taken as perfectly ordered, and any mixing of its elements on one kind of site, as in a solid solution, would usually lower the conductivity, and greatly if their masses differ widely.", "The conductivity is a mean over directions, for the perfect lattice as it is at 0 K, whether or not that survives to this temperature.", "The force constants were fitted to the forces in 46 randomly displaced supercells, with Born charges found by perturbation theory with r²SCAN.", "The strongest bonds set the cubic forces' share, which says little of a loosely held atom.", "The carriers' medians are weighted by the heat that each mode carries, and that of the free path needn't be the product of the other two. These medians follow whichever modes still carry the heat, so more scattering can raise them.", "Branches are counted from the lowest at each wavevector.", "The phonons' mesh has 175 wavevectors, and a listed mode's share of the heat is that of all its equivalent wavevectors together. The modes nearest Γ also stand for the longer waves that the mesh misses, so their shares, and those of the lowest frequencies, depend on the mesh.", "Tunnelling between branches is in the conductivity, and is left out of the shares of the heat and of the medians.", "The grains' walls are taken to scatter every phonon. The values by axis within one grain have the bulk crystal's tunnelling.", "An element's sites are numbered in the order in which the structure lists them.", "Wavevectors q are in the reciprocal axes of the conventional cell.", "The remaining notes are on the crystal's structure and ground state.", "The gap in r²SCAN is typically 20 to 30% too narrow, by our tests."], "values": {"conductivity_W_per_m_K": 11, "conductivity_by_axis_W_per_m_K": {"a": 9.3, "b": 11, "c": 12}, "isotopically_pure_conductivity_W_per_m_K": 11, "conductivity_in_100_nm_grains_W_per_m_K": 6.7, "conductivity_by_axis_within_one_100_nm_grain_W_per_m_K": {"a": 5.4, "b": 7.0, "c": 7.7}, "frequency_below_which_heat_is_carried_in_100_nm_grains_cm-1": {"50%": 109, "90%": 347}, "percent_of_heat_by_the_lowest_three_branches_in_100_nm_grains": 58, "lattice_thermal_diffusivity_mm2_per_s": 4.0, "isochoric_heat_capacity_MJ_per_m3_K": 2.76, "heat_carriers": {"median_free_path_nm": 68, "median_speed_km_per_s": 4.1, "median_lifetime_ps": 12, "percent_of_heat_capacity_that_carries_half_the_heat": 0.6}, "frequency_below_which_heat_is_carried_cm-1": {"50%": 85, "90%": 270}, "percent_of_heat_by_frequency_cm-1": {"0 to 50": 13, "50 to 100": 51, "100 to 150": 17, "150 to 200": 5, "200 to 250": 3, "250 to 300": 4, "300 to 350": 2, "350 to 400": 1, "over 400": 5}, "percent_of_heat_by_branch": {"1": 22, "2": 27, "3": 24, "4": 3, "5": 2, "6": 1, "7 to 96": 21}, "modes_that_carry_the_most_heat": [{"branch": 3, "at": "q = (0, 0, 1/7)", "equivalent_wavevectors": 2, "frequency_cm-1": 71, "speed_km_per_s": 8.1, "lifetime_ps": 30, "percent_of_heat": 4.9}, {"branch": 2, "at": "q = (1/5, 0, 1/7)", "equivalent_wavevectors": 4, "frequency_cm-1": 54, "speed_km_per_s": 4.0, "lifetime_ps": 55, "percent_of_heat": 3.9}, {"branch": 3, "at": "q = (1/5, 0, 0)", "equivalent_wavevectors": 2, "frequency_cm-1": 66, "speed_km_per_s": 7.0, "lifetime_ps": 26, "percent_of_heat": 3.4}, {"branch": 3, "at": "q = (0, 1/5, 0)", "equivalent_wavevectors": 2, "frequency_cm-1": 67, "speed_km_per_s": 8.1, "lifetime_ps": 22, "percent_of_heat": 3.3}, {"branch": 2, "at": "q = (0, 1/5, 0)", "equivalent_wavevectors": 2, "frequency_cm-1": 38, "speed_km_per_s": 4.6, "lifetime_ps": 67, "percent_of_heat": 3.2}, {"branch": 3, "at": "q = (0, 1/5, 1/7)", "equivalent_wavevectors": 4, "frequency_cm-1": 91, "speed_km_per_s": 7.3, "lifetime_ps": 13, "percent_of_heat": 3.0}, {"branch": 3, "at": "q = (1/5, 1/5, 0)", "equivalent_wavevectors": 4, "frequency_cm-1": 95, "speed_km_per_s": 7.0, "lifetime_ps": 13, "percent_of_heat": 2.8}, {"branch": 2, "at": "q = (1/5, 0, 0)", "equivalent_wavevectors": 2, "frequency_cm-1": 42, "speed_km_per_s": 4.5, "lifetime_ps": 49, "percent_of_heat": 2.7}], "heat_capacity_weighted_anharmonic_linewidth_percent_of_frequency": 1.2, "cubic_forces_at_classical_thermal_displacements_percent_of_harmonic": 13, "four_phonon_percent_of_heat_carrying_phonons_scattering": 3, "tunnelling_percent_of_conductivity": 6}, "structure": {"cell": {"a": 7.242, "b": 8.335, "c": 5.611}, "sites": [["Y", "4g", 0.1427, 0.3261, 0], ["Al", "4e", 0, 0, 0.2497], ["Ge", "4h", 0.1194, 0.6441, 0.5], ["O", "4f", 0, 0.5, 0.2861], ["O", "4g", 0.1614, 0.0534, 0], ["O", "4h", 0.1542, 0.0693, 0.5], ["O", "8i", 0.1058, 0.7875, 0.2545]], "relaxed_in": "r²SCAN", "starting_structure": "a calculated one from the Materials Project"}, "ground_state": {"method": "r²SCAN", "program": "dft", "energy_above_hull_meV_per_atom": 0, "magnetic_order": "none"}, "notes_on_the_results": {"notes": ["The conductivity would be 3% higher without four-phonon scattering, and unchanged in the relaxation-time approximation.", "Our own correction for the longest sound waves, which phono3py's mesh samples poorly, gives 18% of the conductivity.", "Tunnelling isn't calculated again for the mean values without four-phonon scattering, with one isotope of each element and in grains, but is held at 0.63 W/(m K).", "By the fitted force constants, the lowest optical mode at Γ is 127 cm⁻¹, moving the atoms mostly along c, with 63% of its kinetic energy on Y, 22% on Ge and 12% on O; and the lowest mode of the waves that double the cell, at q = (0, 1/2, 0), is 81 cm⁻¹, moving the atoms mostly along c, with 38% of its kinetic energy on Y, 28% on Ge and 26% on O (11% on O4).", "A separate calculation of its harmonic spectrum, by frozen waves, found no imaginary mode at its own wavevectors."]}, "run_times": {"this_property": ["Drawing of randomly displaced supercells: 3 s on 4 vCPUs (Intel Xeon).", "r²SCAN single point, 50 runs: from 12 s (96 atoms, 4 k-points) to 48 s (160 atoms, 2×2×2 k-mesh) on 16 vCPUs (AMD EPYC), summing to 18 min.", "r²SCAN DFPT permittivity and Born charges with their ground state (32 atoms, 24 k-points, further k-points of its own for the field's response): 18 s on 16 vCPUs (AMD EPYC).", "phono3py and FourPhonon, phonon Boltzmann transport with three-phonon scattering and randomly sampled four-phonon processes, after a fit of force constants to given forces (32 atoms, 175 three-phonon q-points): 6.5 min on 16 vCPUs (Intel Xeon).", "Together these used 6.6 vCPU-hours."]}}